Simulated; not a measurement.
{"material": "Fd-3m TiW(111) [bcc (111)] on Pm-3m NdB₆(111)", "family": "joints between two conductors", "design": {"substrate": "NdB6", "film": "TiW", "fit": 1}, "method": "One abrupt interface between two stoichiometric slabs in vacuum, at 0 K, with the film strained to the substrate. Indices are on the axes of each space group's standard setting. Each crystal was relaxed beforehand in r²SCAN+rVV10 in VASP. The learned potential PET-MAD ranked its faces and endings, and with D3 chose the arrangement, and but for magnetic metals and some other magnets set the film's thinning and inner displacements and each slab's far face, which DFT holds as they are. r²SCAN+rVV10 in our DFT code (PAW, 480 eV, dipole correction) relaxed up to 6 Å on each side of the interface, and the same atoms of each slab alone, for up to three pairs of endings. The values are those of the pair with the highest work of separation less the cost of its two cuts, which is the potential's less what the bare slabs gain in DFT.", "check_against_measurements": {"summary": "The works were compared with published values for 30 pairs. The 6 pairs of solid elements, whose values rest on estimated surface energies, were 0.27 J/m² off (root mean square), but the 24 of a metal on a carbide, nitride or boride, mostly measured as liquid drops and then raised by 28% (the median by which the solid metals' calculated surface energies exceed their liquids' measured surface tensions), were 1.3 J/m² too high on average, and their differences hardly beat predicting none (1.15 against 1.26 J/m²). The work functions of 41 faces, nearly all of elements, were 0.31 eV off, and 0.11 eV too low on average. Works between other compounds, and the distance, are unchecked. About a fifth of the library was added after this comparison: most of its magnets, ordered alloys and semimetals, every crystal of over 24 atoms, and those with Pr, Nd or a noble gas.", "properties": {"work of separation": {"bar": "missed, with an error in a change of 1.18 J/m², against a bar of 0.45 and 1.44 for predicting no change", "least_change_taken_as_resolved": "1.45 J/m²"}, "contact potential": {"bar": "missed, with an error in a change of 0.41 eV, against a bar of 0.30 and 0.82 for predicting no change", "least_change_taken_as_resolved": "0.45 eV"}}}, "warnings": ["Under this face, TiW's ordered cell has planes with unlike shares of Ti and W, where a random alloy's are alike. So its bare levels and the values belong to this ordering and ending, and needn't be the alloy's.", "The 4f electrons of Nd are held in the core, as for a trivalent atom, by pslibrary's PAW files with an added f projector that was set by agreement with VASP.", "TiW is a small ordered cell, which stands for a crystal whose mixed atoms are usually disordered.", "Nothing tests how far the two crystals would react in time, or whether this interface could be grown. Other faces, endings or oxygen contents can give very different values."], "caution": "Some of these results are doubtful; see the notes after them.", "substrate": {"formula": "NdB6", "space_group": "Pm-3m", "lattice_lengths_A": [4.124, 4.124, 4.124], "face": "(111)", "cells_in_the_ending": 1, "outer_planes_before_relaxing": "B₃, Nd at 0.5 Å, B₃ at 1.0 Å, B₃ at 2.4 Å", "on_the_relaxed_bare_face": "each element's outermost atom lies at a depth of 0.0 Å for B and 0.5 Å for Nd", "bare_work_function_eV": 4.1}, "film": {"formula": "TiW", "space_group": "Fd-3m", "lattice_lengths_A": [6.341, 6.341, 6.341], "face": "(111)", "cells_in_the_ending": 1, "outer_planes_before_relaxing": "Ti, Ti at 0.9 Å, W at 1.8 Å, W at 2.7 Å", "on_the_relaxed_bare_face": "each element's outermost atom lies at a depth of 0.0 Å for Ti and 2.4 Å for W", "note": "The lattice lengths are the unstrained crystal's, and the bare levels the strained film's.", "bare_work_function_eV": 3.46}, "fit": "7 cells of TiW(111) on 4 of NdB₆(111), with [3-1-2] along [10-1], in 117.8 Å² and 252 atoms; the film is strained by −1.7% and −1.7% in the plane and +1.8% along its normal", "values": {"work_of_separation_J_per_m2": 3.39, "shortest_distance_across_A": 2.22, "contact_potential_eV": -0.64}, "standard_errors": {"work_of_separation_J_per_m2": 0.23, "contact_potential_eV": 0.09, "shortest_distance_across_A": 0.07}, "definitions": {"work_of_separation_J_per_m2": "The energy to part the interface into two relaxed slabs, with the film still strained.", "shortest_distance_across_A": "The shortest distance between an atom of the substrate and one of the film.", "contact_potential_eV": "The film's work function less the substrate's, on the bare faces that join.", "standard_errors": "Rough allowances for tied endings, a field in a slab, charge in r²SCAN's bands or a semimetal's gap on the k-mesh. They aren't statistical, and leave out the method's own error."}, "search": ["the learned potential PET-MAD, with D3's dispersion, relaxed 48 placings of 3 pairs of endings, and has a work of separation of 3.53 J/m² for this one", "NdB₆ ends, before relaxing and in one cell of its face, in B₃, Nd at 0.5 Å, B₃ at 1.0 Å, B₃ at 2.4 Å", "TiW ends, before relaxing and in one cell of its face, in Ti, Ti at 0.9 Å, W at 1.8 Å, W at 2.7 Å", "TiW's indices are on its ordered cell's axes, and its (111) is the (111) face of its parent bcc", "the potential has no spin, and was given La in place of Nd"], "other_endings": ["in the same DFT with TiW ending in Ti, W at 0.9 Å, W at 1.8 Å, Ti at 2.7 Å, which ranks 0.20 J/m² behind: contact potential −0.83 eV and work of separation 2.93 J/m², with a bare work function of 3.27 eV for TiW and Ti–B nearest across (its joined cell's furthest atom, of B, moved 0.64 Å)", "in the same DFT with TiW ending in W, W at 0.9 Å, Ti at 1.8 Å, Ti at 2.7 Å, which ranks 0.34 J/m² behind: contact potential +0.29 eV and work of separation 3.11 J/m², with a bare work function of 4.39 eV for TiW and W–B nearest across (its joined cell's furthest atom, of B, moved 0.55 Å)", "another pair of endings ties with the first, in this ranking or in the potential's alone, so its values could have come first"], "bonding": "shortest distance across 2.22 Å (Ti–B, the film's atom first); contacts within 1.17 times their covalent radii and 0.7 Å of both atoms' shortest: Ti–B 39.0 per nm² at 2.22–2.85 Å, Ti–Nd 2.5 per nm² at 3.23–3.24 Å", "structure": {"cell_A": [[11.665, 0.0, 0.0], [-5.833, 10.102, 0.0], [0.0, 0.0, 40.32]], "symbols": "B B B Nd B B B B B B Nd B B B B B B Nd B B B B B B Nd B B B B B B Nd B B B B B B Nd B B B B B B Nd B B B B B B Nd B B B B B B Nd B B B B B B Nd B B B B B B Nd B B B B B B Nd B B B B B B Nd B B B B B B Nd B B B B B B Nd B B B B B B Nd B B B B B B Nd B B B B B B Nd B B B B B B Nd B B B B B B Nd B B B W W Ti Ti W W Ti Ti W W Ti Ti W W Ti Ti W W Ti Ti W W Ti Ti W W Ti Ti W W Ti Ti W W Ti Ti W W Ti Ti W W Ti Ti W W Ti Ti W W Ti Ti W W Ti Ti W W Ti Ti W W Ti Ti W W Ti Ti W W Ti Ti W W Ti Ti W W Ti Ti W W Ti Ti W W Ti Ti W W Ti Ti W W Ti Ti W W Ti Ti W W Ti Ti W W Ti Ti W W Ti Ti", "substrate_atoms": 140, "positions_from_the_learned_potential_A": [[5.03, 0.46, 7.43], [2.92, 4.12, 7.42], [0.81, 0.46, 7.42], [-0.01, 3.37, 7.84], [3.78, 1.19, 8.17], [2.92, 2.67, 8.16], [2.06, 1.19, 8.16], [2.05, 2.19, 9.64], [2.92, 0.69, 9.65], [3.78, 2.18, 9.65], [8.75, 5.05, 10.2], [0.88, 2.86, 10.62], [-0.0, 4.38, 10.63], [-0.88, 2.86, 10.62], [-0.87, 3.87, 12.07], [0.0, 2.36, 12.07], [0.87, 3.87, 12.07], [2.92, 1.68, 12.59], [-2.06, 4.55, 13.05], [0.01, 1.02, 13.07], [2.06, 4.51, 13.04], [4.97, 0.49, 14.52], [2.92, 3.99, 14.49], [0.89, 0.48, 14.5], [0.02, 3.35, 15.11], [3.78, 1.08, 15.55], [2.9, 2.61, 15.51], [2.06, 1.09, 15.57], [1.98, 2.16, 17.0], [2.89, 0.63, 17.15], [3.82, 2.15, 16.93], [5.81, 10.05, 17.09], [0.79, 2.96, 17.86], [-0.09, 4.48, 17.91], [-0.88, 2.83, 18.46], [2.11, 5.51, 7.43], [0.0, 9.17, 7.42], [-2.11, 5.52, 7.42], [-2.92, 8.42, 7.84], [0.86, 6.24, 8.17], [0.0, 7.72, 8.16], [-0.86, 6.24, 8.16], [-0.87, 7.24, 9.64], [-0.0, 5.74, 9.65], [0.86, 7.24, 9.65], [5.83, 10.1, 10.2], [-2.04, 7.91, 10.62], [-2.92, 9.43, 10.63], [-3.8, 7.91, 10.62], [-3.79, 8.92, 12.07], [-2.92, 7.41, 12.07], [-2.04, 8.92, 12.07], [0.0, 6.73, 12.59], [-4.96, 9.59, 13.07], [-2.96, 6.06, 13.04], [-0.87, 9.62, 13.05], [2.02, 5.5, 14.44], [0.06, 9.11, 14.44], [-2.09, 5.6, 14.44], [-2.94, 8.41, 15.12], [0.84, 6.18, 15.34], [0.06, 7.75, 15.33], [-0.91, 6.29, 15.34], [-0.86, 7.36, 16.73], [-0.1, 5.7, 16.74], [0.96, 7.18, 16.73], [8.64, 5.12, 17.27], [-1.93, 7.96, 17.88], [-3.01, 9.47, 18.5], [-3.7, 7.93, 17.88], [10.86, 0.46, 7.43], [8.75, 4.12, 7.42], [6.64, 0.46, 7.42], [5.83, 3.37, 7.84], [9.61, 1.19, 8.17], [8.75, 2.67, 8.16], [7.89, 1.19, 8.16], [7.88, 2.19, 9.64], [8.75, 0.69, 9.65], [9.61, 2.18, 9.65], [2.92, 5.05, 10.2], [6.71, 2.86, 10.62], [5.83, 4.38, 10.63], [4.95, 2.86, 10.62], [4.96, 3.87, 12.07], [5.83, 2.36, 12.07], [6.7, 3.87, 12.07], [8.75, 1.68, 12.59], [3.81, 4.53, 13.07], [5.83, 1.04, 13.07], [7.85, 4.54, 13.07], [10.8, 0.54, 14.5], [8.76, 4.07, 14.51], [6.75, 0.54, 14.49], [5.84, 3.36, 15.13], [9.69, 1.25, 15.55], [8.83, 2.74, 15.54], [7.95, 1.22, 15.49], [7.89, 2.24, 16.91], [8.81, 0.65, 16.99], [9.67, 2.21, 17.11], [5.95, 0.09, 17.28], [6.72, 2.94, 17.84], [5.77, 4.37, 17.84], [5.01, 2.82, 17.84], [7.94, 5.51, 7.43], [5.84, 9.17, 7.42], [3.72, 5.52, 7.42], [2.91, 8.42, 7.84], [6.69, 6.24, 8.17], [5.83, 7.72, 8.16], [4.97, 6.24, 8.16], [4.97, 7.24, 9.64], [5.83, 5.74, 9.65], [6.7, 7.24, 9.65], [0.0, 10.1, 10.2], [3.79, 7.91, 10.62], [2.91, 9.43, 10.63], [2.04, 7.91, 10.62], [2.04, 8.92, 12.07], [2.92, 7.41, 12.07], [3.79, 8.92, 12.07], [5.83, 6.73, 12.59], [0.89, 9.64, 13.04], [2.92, 6.04, 13.05], [4.94, 9.61, 13.07], [7.82, 5.58, 14.48], [5.8, 9.09, 14.5], [3.76, 5.55, 14.51], [2.92, 8.43, 15.1], [6.64, 6.27, 15.48], [5.75, 7.77, 15.54], [4.87, 6.28, 15.53], [4.91, 7.27, 17.1], [5.79, 5.72, 16.9], [6.71, 7.3, 16.98], [2.93, 4.92, 17.28], [3.84, 7.94, 18.45], [2.9, 9.33, 17.86], [2.02, 7.79, 17.88], [0.03, 0.05, 32.9], [4.2, 8.23, 32.17], [6.7, 7.74, 31.46], [0.03, 0.05, 30.38], [4.2, 8.22, 29.47], [6.7, 7.74, 28.55], [0.03, 0.05, 27.63], [4.2, 8.22, 26.69], [6.7, 7.74, 25.76], [0.03, 0.05, 24.83], [4.24, 8.25, 23.94], [6.69, 7.74, 22.85], [0.03, 0.04, 22.05], [4.2, 8.16, 21.13], [6.6, 8.44, 19.81], [1.01, 1.36, 19.59], [1.7, 8.7, 32.9], [0.04, 6.78, 32.17], [2.53, 6.3, 31.46], [1.7, 8.71, 30.38], [0.03, 6.78, 29.47], [2.53, 6.3, 28.55], [1.7, 8.71, 27.63], [0.03, 6.78, 26.69], [2.53, 6.3, 25.76], [1.7, 8.71, 24.83], [0.03, 6.78, 23.95], [2.63, 6.29, 22.99], [1.69, 8.68, 22.21], [0.02, 6.78, 21.34], [2.56, 6.39, 20.12], [1.76, 8.93, 19.73], [5.03, 5.82, 32.9], [3.37, 3.9, 32.17], [5.87, 3.41, 31.46], [5.03, 5.82, 30.38], [3.37, 3.89, 29.47], [5.87, 3.41, 28.55], [5.03, 5.82, 27.63], [3.37, 3.9, 26.69], [5.87, 3.41, 25.76], [5.03, 5.82, 24.83], [3.38, 3.87, 23.9], [5.87, 3.42, 22.86], [5.07, 5.81, 21.97], [3.4, 3.94, 21.14], [5.85, 3.39, 19.88], [5.54, 6.19, 19.16], [-2.47, 7.26, 32.9], [7.53, 5.34, 32.17], [-1.63, 4.86, 31.46], [-2.47, 7.26, 30.38], [7.53, 5.34, 29.47], [-1.63, 4.86, 28.55], [-2.47, 7.26, 27.63], [7.53, 5.34, 26.69], [-1.63, 4.86, 25.76], [-2.47, 7.26, 24.83], [7.51, 5.34, 23.9], [-1.71, 4.78, 22.99], [-2.46, 7.27, 22.21], [7.55, 5.28, 21.13], [-1.56, 4.73, 20.12], [-2.73, 7.18, 19.74], [0.87, 4.38, 32.9], [-0.8, 2.45, 32.17], [1.7, 1.97, 31.46], [0.87, 4.38, 30.38], [-0.8, 2.45, 29.47], [1.7, 1.97, 28.55], [0.87, 4.38, 27.63], [-0.8, 2.45, 26.69], [1.7, 1.97, 25.76], [0.87, 4.38, 24.83], [-0.79, 2.41, 23.93], [1.7, 1.99, 22.75], [0.85, 4.41, 22.22], [-0.85, 2.44, 21.11], [1.04, 4.07, 19.76], [0.01, 6.75, 18.75], [4.2, 1.49, 32.9], [-3.3, 9.67, 32.17], [-0.8, 9.19, 31.46], [4.2, 1.49, 30.38], [-3.3, 9.67, 29.47], [-0.8, 9.19, 28.55], [4.2, 1.49, 27.63], [-3.3, 9.67, 26.69], [-0.8, 9.19, 25.76], [4.2, 1.49, 24.83], [-3.34, 9.7, 23.93], [-0.83, 9.26, 22.99], [4.21, 1.52, 21.99], [-3.26, 9.71, 21.12], [-0.94, 9.16, 20.12], [3.57, 1.73, 19.22], [8.37, 2.93, 32.9], [6.7, 1.01, 32.17], [9.2, 0.53, 31.46], [8.37, 2.93, 30.38], [6.7, 1.01, 29.47], [9.2, 0.53, 28.55], [8.37, 2.93, 27.63], [6.7, 1.01, 26.69], [9.2, 0.53, 25.76], [8.37, 2.93, 24.83], [6.71, 1.03, 23.9], [9.2, 0.53, 22.85], [8.34, 2.9, 21.97], [6.65, 0.99, 21.13], [9.86, 0.21, 19.75], [8.42, 2.27, 19.18]], "relaxed_positions_A": [[5.03, 0.46, 7.43], [2.92, 4.12, 7.42], [0.81, 0.46, 7.42], [-0.01, 3.37, 7.84], [3.78, 1.19, 8.17], [2.92, 2.67, 8.16], [2.06, 1.19, 8.16], [2.05, 2.19, 9.64], [2.92, 0.69, 9.65], [3.78, 2.18, 9.65], [8.75, 5.05, 10.2], [0.88, 2.86, 10.62], [-0.0, 4.38, 10.63], [-0.88, 2.86, 10.62], [-0.87, 3.87, 12.07], [0.0, 2.36, 12.07], [0.87, 3.87, 12.07], [2.92, 1.68, 12.59], [-2.06, 4.55, 13.02], [0.01, 1.01, 13.03], [2.06, 4.52, 13.01], [4.97, 0.5, 14.47], [2.92, 4.01, 14.45], [0.89, 0.49, 14.46], [-0.0, 3.35, 15.09], [3.79, 1.12, 15.46], [2.91, 2.65, 15.42], [2.05, 1.13, 15.46], [2.0, 2.18, 16.88], [2.92, 0.63, 16.99], [3.82, 2.18, 16.85], [5.84, 10.1, 17.1], [0.88, 2.89, 17.9], [-0.09, 4.44, 17.85], [-0.88, 2.85, 18.23], [2.11, 5.51, 7.43], [0.0, 9.17, 7.42], [-2.11, 5.52, 7.42], [-2.92, 8.42, 7.84], [0.86, 6.24, 8.17], [0.0, 7.72, 8.16], [-0.86, 6.24, 8.16], [-0.87, 7.24, 9.64], [-0.0, 5.74, 9.65], [0.86, 7.24, 9.65], [5.83, 10.1, 10.2], [-2.04, 7.91, 10.62], [-2.92, 9.43, 10.63], [-3.8, 7.91, 10.62], [-3.79, 8.92, 12.07], [-2.92, 7.41, 12.07], [-2.04, 8.92, 12.07], [0.0, 6.73, 12.59], [-4.96, 9.59, 13.03], [-2.94, 6.06, 13.01], [-0.87, 9.61, 13.02], [2.03, 5.52, 14.42], [0.04, 9.1, 14.43], [-2.07, 5.59, 14.43], [-2.92, 8.43, 15.1], [0.85, 6.19, 15.33], [0.05, 7.74, 15.33], [-0.9, 6.27, 15.33], [-0.87, 7.31, 16.72], [-0.06, 5.68, 16.73], [0.94, 7.2, 16.73], [8.6, 5.02, 17.24], [-1.93, 7.97, 17.84], [-2.9, 9.44, 18.18], [-3.75, 7.9, 17.89], [10.86, 0.46, 7.43], [8.75, 4.12, 7.42], [6.64, 0.46, 7.42], [5.83, 3.37, 7.84], [9.61, 1.19, 8.17], [8.75, 2.67, 8.16], [7.89, 1.19, 8.16], [7.88, 2.19, 9.64], [8.75, 0.69, 9.65], [9.61, 2.18, 9.65], [2.92, 5.05, 10.2], [6.71, 2.86, 10.62], [5.83, 4.38, 10.63], [4.95, 2.86, 10.62], [4.96, 3.87, 12.07], [5.83, 2.36, 12.07], [6.7, 3.87, 12.07], [8.75, 1.68, 12.59], [3.8, 4.54, 13.03], [5.83, 1.03, 13.03], [7.86, 4.54, 13.03], [10.8, 0.52, 14.46], [8.75, 4.05, 14.47], [6.74, 0.53, 14.45], [5.84, 3.36, 15.12], [9.67, 1.21, 15.47], [8.81, 2.72, 15.46], [7.92, 1.2, 15.42], [7.87, 2.22, 16.85], [8.77, 0.63, 16.88], [9.66, 2.21, 17.0], [5.88, 0.13, 17.24], [6.71, 2.87, 17.83], [5.82, 4.37, 17.83], [4.97, 2.85, 17.83], [7.94, 5.51, 7.43], [5.84, 9.17, 7.42], [3.72, 5.52, 7.42], [2.91, 8.42, 7.84], [6.69, 6.24, 8.17], [5.83, 7.72, 8.16], [4.97, 6.24, 8.16], [4.97, 7.24, 9.64], [5.83, 5.74, 9.65], [6.7, 7.24, 9.65], [0.0, 10.1, 10.2], [3.79, 7.91, 10.62], [2.91, 9.43, 10.63], [2.04, 7.91, 10.62], [2.04, 8.92, 12.07], [2.92, 7.41, 12.07], [3.79, 8.92, 12.07], [5.83, 6.73, 12.59], [0.89, 9.62, 13.01], [2.92, 6.05, 13.02], [4.95, 9.6, 13.03], [7.84, 5.57, 14.45], [5.82, 9.09, 14.46], [3.78, 5.56, 14.47], [2.95, 8.41, 15.1], [6.67, 6.26, 15.43], [5.79, 7.77, 15.47], [4.91, 6.27, 15.46], [4.92, 7.26, 17.0], [5.81, 5.7, 16.86], [6.73, 7.27, 16.88], [2.99, 4.94, 17.23], [3.79, 7.9, 18.2], [2.89, 9.41, 17.9], [2.03, 7.79, 17.85], [-0.01, 0.01, 32.95], [4.16, 8.19, 32.22], [6.66, 7.7, 31.51], [-0.01, 0.01, 30.43], [4.16, 8.18, 29.52], [6.66, 7.7, 28.6], [-0.01, 0.01, 27.68], [4.16, 8.18, 26.75], [6.66, 7.7, 25.81], [-0.01, 0.01, 24.88], [4.21, 8.19, 24.0], [6.7, 7.66, 22.87], [-0.01, -0.0, 22.15], [4.25, 8.04, 21.26], [6.76, 8.7, 19.85], [0.78, 1.45, 19.86], [1.66, 8.66, 32.95], [-0.01, 6.74, 32.22], [2.49, 6.26, 31.51], [1.66, 8.67, 30.43], [-0.01, 6.74, 29.52], [2.49, 6.26, 28.6], [1.66, 8.67, 27.68], [-0.01, 6.74, 26.75], [2.49, 6.26, 25.81], [1.66, 8.67, 24.88], [-0.01, 6.74, 24.0], [2.58, 6.24, 23.04], [1.63, 8.6, 22.26], [-0.0, 6.74, 21.32], [2.6, 6.38, 20.11], [1.74, 8.9, 19.75], [4.99, 5.78, 32.95], [3.32, 3.86, 32.22], [5.82, 3.37, 31.51], [4.99, 5.78, 30.43], [3.32, 3.85, 29.52], [5.82, 3.37, 28.6], [4.99, 5.78, 27.68], [3.32, 3.86, 26.75], [5.82, 3.37, 25.81], [4.99, 5.78, 24.88], [3.35, 3.83, 23.95], [5.82, 3.37, 22.89], [5.03, 5.72, 21.98], [3.32, 3.88, 21.16], [5.83, 3.36, 19.86], [5.76, 6.36, 19.1], [-2.51, 7.22, 32.95], [7.49, 5.3, 32.22], [-1.68, 4.82, 31.51], [-2.51, 7.22, 30.43], [7.49, 5.3, 29.52], [-1.68, 4.82, 28.6], [-2.51, 7.22, 27.68], [7.49, 5.3, 26.75], [-1.68, 4.82, 25.81], [-2.51, 7.22, 24.88], [7.46, 5.28, 23.95], [-1.75, 4.75, 23.03], [-2.45, 7.23, 22.25], [7.52, 5.3, 21.16], [-1.6, 4.67, 20.11], [-2.73, 7.12, 19.73], [0.82, 4.34, 32.95], [-0.84, 2.41, 32.22], [1.66, 1.93, 31.51], [0.82, 4.34, 30.43], [-0.84, 2.41, 29.52], [1.66, 1.93, 28.6], [0.82, 4.34, 27.68], [-0.84, 2.41, 26.75], [1.66, 1.93, 25.81], [0.82, 4.34, 24.88], [-0.87, 2.36, 23.99], [1.66, 1.99, 22.84], [0.78, 4.38, 22.26], [-1.01, 2.4, 21.23], [1.02, 4.14, 19.75], [0.0, 6.73, 18.75], [4.16, 1.45, 32.95], [-3.34, 9.63, 32.22], [-0.84, 9.15, 31.51], [4.16, 1.45, 30.43], [-3.34, 9.63, 29.52], [-0.84, 9.15, 28.6], [4.16, 1.45, 27.68], [-3.34, 9.63, 26.75], [-0.84, 9.15, 25.81], [4.16, 1.45, 24.88], [-3.37, 9.67, 24.0], [-0.87, 9.23, 23.04], [4.19, 1.51, 21.98], [-3.24, 9.76, 21.29], [-1.0, 9.16, 20.1], [3.28, 1.82, 19.1], [8.32, 2.89, 32.95], [6.66, 0.97, 32.22], [9.16, 0.49, 31.51], [8.32, 2.89, 30.43], [6.66, 0.97, 29.52], [9.16, 0.49, 28.6], [8.32, 2.89, 27.68], [6.66, 0.97, 26.75], [9.16, 0.49, 25.81], [8.32, 2.89, 24.88], [6.67, 1.0, 23.95], [9.1, 0.46, 22.82], [8.26, 2.89, 21.96], [6.65, 0.94, 21.16], [10.05, -0.1, 19.83], [8.44, 1.89, 19.09]], "largest_force_eV_per_A": 0.078}, "notes_on_the_results": {"warnings": ["The joined cell has rearranged, moving an atom of Ti in TiW by 2.6 Å, and another search could end elsewhere.", "Alone, the slab of TiW has rearranged, moving an atom of Ti by 2.6 Å, much as in the joined cell. Its bare levels are that slab's, and the work is measured against it."]}, "run_times": ["structure search with the learned potential PET-MAD and D3 (252 atoms): 610 s on 16 vCPUs (AMD EPYC).", "r²SCAN+rVV10 relaxation of a slab in our DFT code, 7 runs (112 to 252 atoms): 87 to 3,079 s each on 16 vCPUs (Intel Xeon).", "r²SCAN+rVV10 single point of a slab in our DFT code, 3 runs (252 atoms): 522 to 744 s each on 60 vCPUs (AMD EPYC, Intel Xeon).", "r²SCAN+rVV10 single point of a slab in our DFT code, 4 runs (112 to 140 atoms): 185 to 548 s each on 16 vCPUs (Intel Xeon)."]}